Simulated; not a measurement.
{"formula": "MgMn6(PO4)6", "space_group": "P1", "property": "altermagnetism and spin splitting", "method": {"name": "r²SCAN+U (U = 1.7 eV on Mn)", "program": "dft", "known_error": "Its classing of a given order agreed with a second analysis for all 137 antiferromagnets in our tests, so it is as sure as the calculated order and structure."}, "notes": ["The remaining notes are on the crystal's structure and ground state.", "In our tests on oxides, the gap in r²SCAN with a U missed measured ones by 0.5 eV on average, and was about as often too wide as too narrow.", "r²SCAN+U can choose the wrong magnetic order, or give one to a crystal that really has none."], "caution": "The crystal's structure or ground state is in some doubt; see the notes after the results.", "values": {"is_altermagnet": false, "largest_spin_moment_within_a_sphere_μB": 4.09}, "structure": {"cell": {"a": 8.017, "b": 8.258, "c": 8.918, "alpha": 104.33, "beta": 112.2, "gamma": 104.51}, "sites": [["Mg", "1a", 0.0416, 0.0024, 0.0441], ["Mn", "1a", 0.0624, 0.6129, 0.8865], ["Mn", "1a", 0.0986, 0.159, 0.7092], ["Mn", "1a", 0.4439, 0.3363, 0.3602], ["Mn", "1a", 0.4563, 0.9448, 0.6091], ["Mn", "1a", 0.5892, 0.8119, 0.0467], ["Mn", "1a", 0.8883, 0.5212, 0.2192], ["P", "1a", 0.1232, 0.7522, 0.5725], ["P", "1a", 0.3963, 0.987, 0.244], ["P", "1a", 0.4609, 0.481, 0.0591], ["P", "1a", 0.6583, 0.7121, 0.7074], ["P", "1a", 0.8632, 0.2618, 0.8638], ["P", "1a", 0.966, 0.1805, 0.3036], ["O", "1a", 0.1439, 0.686, 0.717], ["O", "1a", 0.1501, 0.2324, 0.2805], ["O", "1a", 0.1907, 0.8382, 0.1371], ["O", "1a", 0.2253, 0.9636, 0.6481], ["O", "1a", 0.2428, 0.7058, 0.475], ["O", "1a", 0.3772, 0.1329, 0.1609], ["O", "1a", 0.3654, 0.2973, 0.9176], ["O", "1a", 0.4464, 0.0909, 0.4342], ["O", "1a", 0.4694, 0.4889, 0.2356], ["O", "1a", 0.5618, -0.0685, 0.2403], ["O", "1a", 0.3626, 0.6102, -0.0046], ["O", "1a", 0.5706, 0.5116, 0.5874], ["O", "1a", 0.5469, 0.7464, 0.8129], ["O", "1a", 0.6388, 0.836, 0.6022], ["O", "1a", 0.647, 0.1612, 0.8016], ["O", "1a", 0.6728, 0.5841, 0.0901], ["O", "1a", 0.8726, 0.7622, 0.8365], ["O", "1a", 0.8353, -0.0012, 0.1324], ["O", "1a", 0.8716, 0.3201, 0.2874], ["O", "1a", 0.9139, 0.3359, 0.7382], ["O", "1a", 0.9111, 0.6789, 0.4271], ["O", "1a", 0.9387, 0.4373, 0.0294], ["O", "1a", 0.9942, 0.1431, 0.4644], ["O", "1a", 0.9821, 0.1432, 0.8991]], "relaxed_in": "r²SCAN+U (U = 1.7 eV on Mn)", "starting_structure": "a calculated one from the Materials Project"}, "ground_state": {"method": "r²SCAN+U", "program": "dft", "energy_above_hull_meV_per_atom": 94, "magnetic_order": "antiferromagnetic"}, "notes_on_the_results": {"notes": ["In the calculated order, spins are parallel out to 3.66 Å, and opposed in all of the Mn1–Mn2 pairs at 3.82 Å and in none of the Mn1–Mn6 pairs at 3.88 Å. An element's sites are numbered as they come in the structure. The real crystal's pattern can be another.", "It isn't an altermagnet, since a translation takes one spin's atoms to the other's, which makes the two spins' bands the same at every k-point. None of the orders that were searched is one.", "The remaining notes are on the crystal's structure and ground state.", "The crystal's relaxation moved far from the starting structure."]}}